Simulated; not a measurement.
{"property": "formation energy and charge levels of a defect in a 2D semiconductor or insulator", "host": "monolayer WSe₂ (2H) under 2% biaxial compression", "formula": "WSe2", "defect": "Br on a site of Se", "symbol": "Br_Se", "series": ["Atoms on a site of Se, in monolayer WSe₂ under 2% biaxial compression, with what is put in changing", "Br_Se in monolayer WSe₂, with the biaxial strain changing"], "method": "Plane-wave PAW DFT in our DFT code, on a free-standing monolayer that repeats only in its plane, with no symmetry and no vibrations. r²SCAN+rVV10 made 56 rough relaxations in a cell of 48 sites at one k-point, from different sites, remade bonds, random moves and net spins, and from the lowest neutral shapes among 120 relaxations in a learned potential. The search had no starts from the learned potential PET-MAD. In 3,051 other cases its starts gave a neutral form over 0.1 eV (4% of a typical gap) below the other first starts' in 1.0%, and such a form of another defect in 2.4%. That test covered only neutral states. r²SCAN+rVV10 relaxed the lowest few at each charge in the main cell of 108 sites at Γ, and HSE06, which has no dispersion here, relaxed the lowest few of those, and each charge's shape at the next. r²SCAN+rVV10 also tried HSE06's lowest. rev-vdW-DF2 relaxed only r²SCAN+rVV10's lowest, or failing that HSE06's. Each of these three functionals has its own lattice, which is strained and held. Forces were brought under 0.025 eV/Å. The charges from −2 to +2 were tried. The screened hybrid is a single point on HSE06's structure. It is r²SCAN with a share of exact exchange that follows the sheet's calculated screening, from 7% at short range to 100% at long range. Spin–orbit coupling is only in the values that name it, which are single points with any moment along the normal. Each listed charge's lowest state in the main cell was tested by our DFT code's search for lower electronic states. A charged cell is corrected to a lone defect by our own form of the dielectric-slab correction (after Komsa and others, Phys. Rev. X 4, 031044), with r²SCAN+rVV10's static polarisabilities and the far atoms' potentials.", "lab_check_and_known_error": "This kind missed its lab check for levels, sites and ionisation energies, and passed it for the type of doping. The levels were measured by tunnelling in Mo and W dichalcogenides on substrates, while these sheets are free, and are themselves uncertain by 0.1 to 0.35 eV. With spin–orbit shifts added, HSE06's one-electron levels missed 21 measured depths by 0.30 eV on average (14% of the gap, against a mark of 10%), mostly by being shallower, and ordered 87% of clearly different pairs rightly. Its charge transition levels missed 12 by 0.29 eV (15%), the screened hybrid's by 0.27 (14%), and both ordered only 55% rightly. HSE06 had the measured type of doping in 24 of 26 cases, and the site, shape or spin in 10 of 14, some of them measured on thicker crystals, and two hosts' ionisation energies missed by 3% on average. Before doubtful measurements were set aside those were 25 of 29, 10 of 15 and, for three hosts, 6%. No formation energy was checked against a measurement. In r²SCAN+rVV10, and mostly in Mo and W dichalcogenides, a cell about twice as large moved formation energies and levels by 0.02 eV on average (under 1% of the mean energy or gap), though a shallow carrier's can move by 0.2. In that functional VASP repeated 49 formation energies to 0.02 eV on average (0.7% of their mean size), and 99 levels to under 0.01 eV (0.3% of the gap). In 59 cases from across this kind, a search with three times the starts found an HSE06 state that was over 0.1 eV lower (4% of a typical gap) at 10 of 195 charges, by up to 0.85 eV, though at none in a Mo or W dichalcogenide.", "definitions": "A defect counts as named while its guests stay near their sites and no other atom leaves its own by most of a bond. Other defects of the same atoms, such as swaps, weren't searched in full. Charge transition levels are thermodynamic, between the lowest shapes and spins found at each charge, and include the weakly screened energy of charging a sheet in vacuum. Of the band gaps, only the screened hybrid's and G₀W₀'s have that energy too, so a level just beyond another method's edge (a negative depth) can be inside a free sheet's gap. The screened hybrid's depths can be a few tenths of an eV too large, as its gap is mostly wider than G₀W₀'s and lacks spin–orbit coupling. A substrate or a dielectric would narrow the gap, and make donors and acceptors shallower. A carrier spreads over the cell if its mean weight on the outer half of the atoms is over 60% of that on all. A charge that is only such a carrier isn't counted, and a method that doesn't hold a charge has no value for its levels. A defect that is positive at mid-gap acts as a donor, and one that is negative as an acceptor, while a neutral one may still be a deep trap. There two charges are given where a level lies within 0.1 eV, and a neutral defect's spread carrier counts as given up. The screening length is 2π times the in-plane polarisability. One-electron levels are Kohn–Sham eigenvalues above that method's valence band, aligned by the far atoms with no charge correction. They're among the ten bands on either side of the last filled one, less those that spread over the cell. Without spin or spin–orbit coupling each holds two electrons. HSE06's solid reservoirs have r²SCAN+rVV10's cells, which are scaled to its own minimum unless they hold layers, chains or molecules. In a limit that is rich in one of the host's elements, the monolayer sets the other's, and no further compound is considered. A method in which the monolayer is unstable against its elements has no such limits. Heights count from the bent sheet, and nearest atoms are in Å from the defect's middle, with z along the normal. Moments are Hirshfeld's. A small v is a vacancy.", "notes": ["Br_Se(-1) is counted, in r²SCAN+rVV10 and the runs that start from it, with another shape. There: One Br lies 0.51 Å outwards from a site of Se, with 3 W at 2.75 Å.", "At the charge +2, r²SCAN+rVV10 didn't hold a further hole at the defect.", "At the charge -2 the atoms ended in HSE06 as another defect than when neutral, or didn't settle, so the levels and the stable charges leave it out."], "host_values": {"lattice_constants_Å": {"HSE06": [3.221], "r²SCAN+rVV10": [3.233], "rev-vdW-DF2": [3.238]}, "bonds_in_HSE06_Å": {"W–Se": [2.51]}, "band_gap_eV": {"HSE06": 2.15, "screened hybrid": 2.67, "r²SCAN+rVV10": 1.77, "rev-vdW-DF2": 1.55, "r²SCAN+rVV10 with spin–orbit coupling": 1.42}, "valence_band_from_the_vacuum_eV": {"HSE06": -5.4, "screened hybrid": -5.7, "r²SCAN+rVV10": -5.26, "rev-vdW-DF2": -5.24, "r²SCAN+rVV10 with spin–orbit coupling": -5.03}, "static_screening_length_in_r²SCAN+rVV10_Å": 43.5, "formation_energy_eV_per_formula_unit": {"HSE06": -1.9, "r²SCAN+rVV10": -1.58, "rev-vdW-DF2": -1.44}}, "formation_energy_when_neutral_eV": {"from solid Br (Cmce) and solid Se (P3_121)": {"HSE06": 1.96, "r²SCAN+rVV10": 1.84, "rev-vdW-DF2": 1.75}, "on the two limits": "They are lower bounds, since a guest's own compounds with the host's elements may form first, which can raise them by several eV.", "W-rich, with Br from solid Br (Cmce)": {"HSE06": 1.01, "r²SCAN+rVV10": 1.05, "rev-vdW-DF2": 1.03}, "Se-rich, with Br from solid Br (Cmce)": {"HSE06": 1.96, "r²SCAN+rVV10": 1.84, "rev-vdW-DF2": 1.75}}, "charge_with_the_Fermi_level_at_mid_gap": {"HSE06": "+1", "screened hybrid": "+1", "r²SCAN+rVV10": "+1", "rev-vdW-DF2": "+1"}, "charges_stable_within_the_gap": {"HSE06": [1, 0, -1], "screened hybrid": [1, 0, -1]}, "charge_transition_levels": [{"transition": "(+1/0)", "from_the_vacuum_eV": {"HSE06": -4.05, "screened hybrid": -4.1, "r²SCAN+rVV10": -4.13, "rev-vdW-DF2": -4.24, "r²SCAN+rVV10 with spin–orbit coupling": -4.14}, "above_the_valence_band_eV": {"HSE06": 1.35, "screened hybrid": 1.59, "r²SCAN+rVV10": 1.14, "rev-vdW-DF2": 1.0, "r²SCAN+rVV10 with spin–orbit coupling": 0.89}, "below_the_conduction_band_eV": {"HSE06": 0.8, "screened hybrid": 1.07, "r²SCAN+rVV10": 0.63, "rev-vdW-DF2": 0.55, "r²SCAN+rVV10 with spin–orbit coupling": 0.54}}, {"transition": "(0/-1)", "caution": "Some of these results are doubtful; see the notes after them.", "from_the_vacuum_eV": {"HSE06": -3.45, "screened hybrid": -3.55, "r²SCAN+rVV10": -3.63, "rev-vdW-DF2": -3.79, "r²SCAN+rVV10 with spin–orbit coupling": -3.64}, "above_the_valence_band_eV": {"HSE06": 1.96, "screened hybrid": 2.15, "r²SCAN+rVV10": 1.63, "rev-vdW-DF2": 1.45, "r²SCAN+rVV10 with spin–orbit coupling": 1.39}, "below_the_conduction_band_eV": {"HSE06": 0.2, "screened hybrid": 0.52, "r²SCAN+rVV10": 0.13, "rev-vdW-DF2": 0.1, "r²SCAN+rVV10 with spin–orbit coupling": 0.04}, "notes_on_the_results": {"caution": ["At the charge -1, r²SCAN+rVV10 has another shape or spin than HSE06, and rev-vdW-DF2 starts from that."]}}], "agreement_of_the_methods": "HSE06, r²SCAN+rVV10 and rev-vdW-DF2 agree on the sign of the formation energy from the elements, and span 0.21 eV, or 11% of the largest. HSE06, screened hybrid, r²SCAN+rVV10 and rev-vdW-DF2 agree on its charge at mid-gap. From the vacuum, the 4 functionals' (+1/0) levels span 0.19 eV, or 9% of HSE06's gap. From the vacuum, the 4 functionals' (0/-1) levels span 0.34 eV, or 16% of HSE06's gap.", "states": [{"charge": 1, "method": "HSE06", "net_spin_μB": 0, "structure": "One Br lies 0.06 Å outwards from a site of Se, with 3 W at 2.57 Å.", "Bader_charges_e": ["Br -0.42"], "one_electron_levels_in_the_gap_eV": {"HSE06": ["1.96 (×2): empty, 53% on W, 41% on Se, 6% on Br"], "r²SCAN+rVV10 with spin–orbit coupling": ["1.23 (×2): empty", "1.31 (×2): empty"]}, "charge_correction_eV": 0.78, "nearest_atoms": ["Br 0.00 0.00 1.77", "W 0.00 -1.88 0.02", "W -1.63 0.94 0.02", "W 1.63 0.94 0.02", "Se 1.62 -2.81 1.71", "Se 3.24 0.00 1.71", "Se -3.24 0.00 1.71", "Se -1.62 -2.81 1.71", "Se -1.62 2.81 1.71", "Se 1.62 2.81 1.71", "Se 0.00 0.00 -1.64"]}, {"charge": 0, "method": "HSE06", "net_spin_μB": 1, "structure": "One Br lies 0.27 Å outwards and 0.15 Å sideways from a site of Se, with 3 W at 2.61 (×2) and 2.92 Å.", "largest_moments_μB": ["W 0.58", "Br 0.12", "W 0.07", "W 0.07"], "Bader_charges_e": ["Br -0.47"], "one_electron_levels_in_the_gap_eV": {"HSE06": ["1.09: up, filled, 59% on W, 28% on Se, 13% on Br", "2.05: down, empty, 52% on W, 43% on Se, 5% on Br"], "r²SCAN+rVV10 with spin–orbit coupling": ["1.01: filled"]}, "nearest_atoms": ["Br 0.00 0.00 1.97", "W 1.60 0.78 0.06", "W -1.60 0.78 0.06", "W 0.00 -2.06 -0.08", "Se 1.63 2.67 1.72", "Se -1.63 2.67 1.72", "Se 1.58 -2.94 1.67", "Se -1.59 -2.94 1.66", "Se 3.24 -0.16 1.71", "Se -3.24 -0.16 1.71", "Se 0.00 -0.14 -1.64"], "next_states_found": [{"higher_by_eV": {"HSE06": 0.11}, "net_spin_μB": 1, "structure": "One Br lies 0.25 Å outwards from a site of Se, with 3 W at 2.62 Å."}]}, {"charge": -1, "method": "HSE06", "net_spin_μB": 0, "structure": "One Br lies 0.66 Å outwards and 0.24 Å sideways from a site of Se, with 3 W at 2.76 (×2) and 3.21 Å.", "Bader_charges_e": ["Br -0.50"], "one_electron_levels_in_the_gap_eV": {"HSE06": ["0.99: up, filled, 59% on W, 30% on Se, 11% on Br", "1.97: up, empty, 56% on W, 40% on Se", "0.99: down, filled, 59% on W, 30% on Se, 11% on Br", "1.97: down, empty, 56% on W, 40% on Se"], "r²SCAN+rVV10 with spin–orbit coupling": ["0.79 (×2): filled"]}, "charge_correction_eV": 0.79, "nearest_atoms": ["Br 0.00 0.00 2.36", "W 1.46 0.57 0.08", "W -1.45 0.57 0.08", "W 0.00 -2.03 -0.13", "Se -1.63 2.54 1.70", "Se 1.64 2.54 1.70", "Se 1.56 -2.99 1.63", "Se -1.55 -2.99 1.63", "Se 3.21 -0.26 1.69", "Se -3.20 -0.26 1.70", "Se 0.00 -0.22 -1.81"], "next_states_found": [{"higher_by_eV": {"HSE06": 0.01}, "net_spin_μB": 0, "structure": "One Br lies 0.49 Å outwards from a site of Se, with 3 W at 2.73 Å."}, {"higher_by_eV": {"HSE06": 0.24}, "net_spin_μB": 2, "structure": "One Br lies 0.49 Å outwards and 0.10 Å sideways from a site of Se, with 3 W at 2.71, 2.73 and 3.01 Å."}]}], "run_times": ["r²SCAN+rVV10 single point in our DFT code (48 atoms): 22 s on 4 vCPUs (AMD EPYC).", "r²SCAN+rVV10 rough relaxations of the search, up to eight in turn, in our DFT code, 18 runs (48 atoms): 36 to 7,560 s each on 4 vCPUs (AMD EPYC 9755).", "relaxations with a learned potential, and not DFT (48 atoms): 3 s on one shared H100.", "r²SCAN+rVV10 single point in our DFT code, 6 runs (108 atoms): 87 to 165 s each on 16 vCPUs (AMD EPYC 9755, Intel Xeon, Intel Xeon 6975P-C).", "r²SCAN+rVV10 relaxation in our DFT code, 13 runs (108 atoms): 85 to 2,954 s each on 16 vCPUs (AMD EPYC 9755, Intel Xeon 6975P-C, Intel Xeon Platinum 8375C).", "HSE06 single point in our DFT code (108 atoms): 206 s on 16 vCPUs (Intel Xeon).", "HSE06 relaxation in our DFT code, 14 runs (108 atoms): 12 to 119 s each on one H100.", "HSE06 search for a lower electronic state in our DFT code, 5 runs (108 atoms): 47 to 72 s each on one H100.", "r²SCAN+rVV10 search for a lower electronic state in our DFT code, 5 runs (108 atoms): 408 to 711 s each on 16 vCPUs (AMD EPYC 9755, Intel Xeon 6975P-C).", "screened hybrid single point in our DFT code (108 atoms): 26 s on one H100.", "screened hybrid single point with a search for a lower electronic state in our DFT code, 4 runs (108 atoms): 41 to 117 s each on one H100.", "rev-vdW-DF2 single point in our DFT code (108 atoms): 39 s on 16 vCPUs (Intel Xeon).", "rev-vdW-DF2 relaxation with a search for a lower electronic state in our DFT code, 4 runs (108 atoms): 106 to 484 s each on 16 vCPUs (AMD EPYC 9755).", "r²SCAN+rVV10 spin–orbit single point in our DFT code (108 atoms): 21 s on one H100.", "r²SCAN+rVV10 spin–orbit single point with a search for a lower electronic state in our DFT code, 4 runs (108 atoms): 20 to 53 s each on one H100."]}